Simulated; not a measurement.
{"formula": "ZnIn2SeS3", "space_group": "P1", "property": "lattice thermal conductivity", "of": {"temperature_K": 600}, "method": {"name": "the phonons' Boltzmann equation with three-phonon, four-phonon and isotope scattering, and wave-like tunnelling between branches, on forces from r²SCAN+rVV10", "program": "The DFT code, phono3py 4.13 and FourPhonon 1.3, with our own scripts for the force constants", "known_error": "In our test of r²SCAN near 300 K on 44 crystals that are bonded in three dimensions, it lay typically 13% above single crystals' measured values and 50% above polycrystals', and one in ten was off by a factor of 2."}, "notes": ["Se and S are ordered here on sites with like surroundings, over which a real sample may mix them at random. The conductivity is the ordered model's. Scattering by disorder is left out, so the disordered alloy's may be several times lower, above all where it mixes unlike masses.", "The conductivity is a mean over directions, for the perfect lattice as it is at 0 K, whether or not that survives to this temperature.", "The force constants were fitted to the forces in 296 randomly displaced supercells, with Born charges found by perturbation theory with r²SCAN.", "The strongest bonds set the cubic forces' share, which says little of a loosely held atom.", "The carriers' medians are weighted by the heat that each mode carries, and that of the free path needn't be the product of the other two. These medians follow whichever modes still carry the heat, so more scattering can raise them.", "Branches are counted from the lowest at each wavevector.", "The phonons' mesh has 1,521 wavevectors, and a listed mode's share of the heat is that of all its equivalent wavevectors together. The modes nearest Γ also stand for the longer waves that the mesh misses, so their shares, and those of the lowest frequencies, depend on the mesh. The four-phonon rates are sampled at random, so the lifetime and share of a mode that is scattered mostly that way can be far off.", "Tunnelling between branches is in the conductivity, and is left out of the shares of the heat and of the medians.", "An element's sites are numbered in the order in which the structure lists them.", "Wavevectors q are in the reciprocal axes of the conventional cell.", "The remaining notes are on the crystal's structure and ground state.", "The gap in r²SCAN+rVV10 is typically 20 to 30% too narrow, by our tests."], "structure": {"cell": {"a": 5.517, "b": 5.527, "c": 6.79, "alpha": 113.39, "beta": 113.33, "gamma": 90.5}, "sites": [["Zn", "1a", 0, 0, 0], ["In", "1a", 0.5049, 0.492, 0.9967], ["In", "1a", 0.7464, 0.2371, 0.4915], ["Se", "1a", 0.1351, 0.6498, 0.7246], ["S", "1a", 0.3532, 0.3751, 0.2514], ["S", "1a", 0.6205, 0.0905, 0.744], ["S", "1a", 0.9047, 0.8644, 0.2512]], "relaxed_in": "r²SCAN+rVV10", "starting_structure": "a calculated one from the Open Quantum Materials Database"}, "values": {"conductivity_W_per_m_K": 2.9, "conductivity_by_axis_W_per_m_K": {"a": 2.8, "b": 2.8, "c": 3.3}, "principal_conductivities_W_per_m_K": [2.6, 2.9, 3.3], "isotopically_pure_conductivity_W_per_m_K": 3.0, "conductivity_in_100_nm_grains_W_per_m_K": 1.9, "conductivity_by_axis_within_one_100_nm_grain_W_per_m_K": {"a": 1.8, "b": 1.8, "c": 2.1}, "frequency_below_which_heat_is_carried_in_100_nm_grains_cm-1": {"50%": 42, "90%": 79}, "percent_of_heat_by_the_lowest_three_branches_in_100_nm_grains": 84, "lattice_thermal_diffusivity_mm2_per_s": 1.8, "isochoric_heat_capacity_MJ_per_m3_K": 1.66, "heat_carriers": {"median_free_path_nm": 47, "median_speed_km_per_s": 2.2, "median_lifetime_ps": 20, "percent_of_heat_capacity_that_carries_half_the_heat": 0.86}, "frequency_below_which_heat_is_carried_cm-1": {"50%": 37, "90%": 66}, "percent_of_heat_by_frequency_cm-1": {"0 to 10": 4, "10 to 20": 18, "20 to 30": 18, "30 to 40": 21, "40 to 50": 16, "50 to 60": 10, "60 to 70": 4, "70 to 80": 3, "80 to 90": 3, "over 90": 4}, "percent_of_heat_by_branch": {"1": 32, "2": 30, "3": 28, "4": 2, "5": 3, "6": 1, "7 to 21": 3}, "modes_that_carry_the_most_heat": [{"branch": 3, "at": "q = (0, 1/13, 0)", "equivalent_wavevectors": 2, "frequency_cm-1": 19, "speed_km_per_s": 3.7, "lifetime_ps": 82, "percent_of_heat": 2.1}, {"branch": 3, "at": "q = (1/13, 0, 0)", "equivalent_wavevectors": 2, "frequency_cm-1": 19, "speed_km_per_s": 3.6, "lifetime_ps": 85, "percent_of_heat": 2.1}, {"branch": 1, "at": "q = (1/13, 0, 0)", "equivalent_wavevectors": 2, "frequency_cm-1": 9, "speed_km_per_s": 2.5, "lifetime_ps": 140, "percent_of_heat": 1.6}, {"branch": 3, "at": "q = (0, 1/13, −1/9)", "equivalent_wavevectors": 2, "frequency_cm-1": 26, "speed_km_per_s": 4.0, "lifetime_ps": 42, "percent_of_heat": 1.4}, {"branch": 1, "at": "q = (0, 1/13, 0)", "equivalent_wavevectors": 2, "frequency_cm-1": 10, "speed_km_per_s": 2.5, "lifetime_ps": 120, "percent_of_heat": 1.4}, {"branch": 3, "at": "q = (1/13, 0, −1/9)", "equivalent_wavevectors": 2, "frequency_cm-1": 26, "speed_km_per_s": 4.0, "lifetime_ps": 37, "percent_of_heat": 1.3}, {"branch": 3, "at": "q = (0, 0, 1/9)", "equivalent_wavevectors": 2, "frequency_cm-1": 24, "speed_km_per_s": 3.6, "lifetime_ps": 44, "percent_of_heat": 1.1}, {"branch": 3, "at": "q = (1/13, −1/13, 0)", "equivalent_wavevectors": 2, "frequency_cm-1": 25, "speed_km_per_s": 3.7, "lifetime_ps": 43, "percent_of_heat": 1.1}], "heat_capacity_weighted_anharmonic_linewidth_percent_of_frequency": 3.1, "cubic_forces_at_classical_thermal_displacements_percent_of_harmonic": 27, "four_phonon_percent_of_heat_carrying_phonons_scattering": 17, "tunnelling_percent_of_conductivity": 3}, "ground_state": {"method": "r²SCAN+rVV10", "program": "dft", "energy_above_hull_meV_per_atom": 25, "magnetic_order": "none"}, "notes_on_the_results": {"notes": ["The direction of the lowest principal value lies 45° from a.", "The conductivity would be 20% higher without four-phonon scattering, and unchanged in the relaxation-time approximation.", "Our own correction for the longest sound waves, which phono3py's mesh samples poorly, gives 11% of the conductivity.", "The grains' walls are taken to scatter every phonon. The conductivity in grains includes 0.10 W/(m K) of tunnelling, which was calculated again with the walls' scattering added to the modes' widths. The values by axis within one grain include tunnelling.", "Tunnelling isn't calculated again for the mean values without four-phonon scattering and with one isotope of each element, but is held at 0.10 W/(m K).", "By the fitted force constants, the lowest optical mode at Γ is 76 cm⁻¹, with 56% of its kinetic energy on In (30% on In1 and 26% on In2), 19% on Se, 13% on Zn and 12% on S; and the lowest mode of the waves that double the cell, at q = (1/2, 1/2, 0), is 36 cm⁻¹, with 58% of its kinetic energy on In (37% on In2 and 21% on In1), 20% on Se and 12% on S. Under 40 cm⁻¹ the fit can be off by tens of cm⁻¹, and can hide a weak instability. A mode can be low because its atoms are heavy, so these shares needn't show which atom is held most loosely.", "A separate calculation of its harmonic spectrum, by frozen waves, found no imaginary mode at its own wavevectors."]}, "run_times": {"this_property": ["Drawing of randomly displaced supercells: 2 s on 4 vCPUs (AMD EPYC).", "r²SCAN+rVV10 single point, 246 runs: from 5 s (21 atoms, 18 k-points) to 19 s (35 atoms, 24 k-points) on 16 vCPUs (AMD EPYC), summing to 38 min.", "r²SCAN+rVV10 single point, 54 runs: from 12 s (21 atoms, 9 k-points) to 22 s (28 atoms, 9 k-points) on 4 vCPUs (AMD EPYC), summing to 15 min.", "r²SCAN DFPT permittivity and Born charges with their ground state (7 atoms, 100 k-points, 294-point k-mesh for the density and further k-points of its own for the field's response): 67 s on 16 vCPUs (AMD EPYC).", "phono3py and FourPhonon, phonon Boltzmann transport with three-phonon scattering and randomly sampled four-phonon processes, after a fit of force constants to given forces (7 atoms, 1,521 three-phonon q-points): 8.9 min on 16 vCPUs (AMD EPYC).", "Together these used 14 vCPU-hours."]}}